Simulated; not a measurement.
{"formula": "BiHgI", "space_group": "C2/m", "property": "spin–orbit splittings at the band edges", "method": {"name": "r²SCAN with spin–orbit coupling", "program": "dft", "known_error": "In our tests on 11 semiconductors with no atom heavier than tellurium, r²SCAN's split-off energies were typically 5% under the measured ones (in Carrier and Wei, arXiv:cond-mat/0403409), while its gaps are usually too narrow, and its spin splittings have had only one test against measurement (Sakano et al., arXiv:1205.3005)."}, "notes": ["The bands, and so the gap, were made self-consistent with spin–orbit coupling, with no atom moved.", "The remaining notes are on the crystal's structure and ground state.", "Without spin–orbit coupling, the gap in r²SCAN+rVV10 of a compound of Pb, Bi or Po can be far wider than the real one, as it is in PbTe and Bi₂Te₃.", "With spin–orbit coupling a gap in r²SCAN+rVV10 is usually too narrow, so it needn't be nearer the real one than the gap without."], "structure": {"cell": {"a": 14.064, "b": 4.317, "c": 8.028, "beta": 118.18}, "sites": [["Bi", "4i", 0.1659, 0, 0.46], ["Hg", "4i", 0.133, 0, 0.0895], ["I", "4i", 0.4001, 0, 0.1897]], "relaxed_in": "r²SCAN+rVV10", "starting_structure": "a calculated one from the Alexandria database"}, "values": {"r²SCAN_gap_without_the_coupling_eV": 0.58, "r²SCAN_gap_with_the_coupling_eV": 0.0}, "ground_state": {"method": "r²SCAN+rVV10", "program": "dft", "energy_above_hull_meV_per_atom": 22, "magnetic_order": "none"}, "notes_on_the_results": {"notes": ["With the coupling any gap is under 0.05 eV in this functional, so there are no band edges to tell of.", "HSE06 with the coupling keeps a gap, of 0.10 eV.", "The remaining notes are on the crystal's structure and ground state.", "Spin–orbit coupling takes the ground state's density of states at the Fermi level from 0.00 to 0.02 per eV per atom."]}, "run_times": {"this_property": ["r²SCAN single point, 2 runs (6 atoms): 7 s (48 k-points) and 15 s (200 k-points) on 4 vCPUs (Intel Xeon).", "r²SCAN single point with band energies (6 atoms, 108 k-points, bands at 178 k-points): 9 s on 16 vCPUs (Intel Xeon).", "r²SCAN single point with band energies (6 atoms, 108 k-points, bands at 44 k-points): 15 s on 4 vCPUs (Intel Xeon).", "r²SCAN+SOC single point with band energies (6 atoms, 80 k-points, with a search for the band edges over many further k-points): 18 s on 16 vCPUs (Intel Xeon).", "Together these used 9.7 vCPU-minutes."]}}